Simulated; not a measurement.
{"formula": "LaCePr2N4", "space_group": "P2/m", "property": "relaxed structure and formation energy", "method": {"name": "r²SCAN", "program": "our DFT code", "known_error": "On compounds of trivalent lanthanides with 4f in the core in our tests, it missed measured volumes by 1.5% and five formation enthalpies by 0.1 eV per atom on average. Its competing phases and elements may have used any of our builds. Put on one zero, their energies agreed within 0.13 meV per atom in nine of ten, but about one magnetic run in fifty ended in another state."}, "notes": ["A learned potential took the relaxation's first steps, and DFT finished it. No distortion of lower symmetry was looked for, except any that an order of spins or orbitals brings, so the crystal may be unstable against one.", "The hull is built from a list of measured and predicted phases of these elements, in the same method. Most of those were relaxed by a learned potential and then loosely by DFT, which in a few left the potential's cell as it was.", "The states at the Fermi level are averaged over about 0.1 eV.", "A label such as Pr1 counts that element's sites, in the structure's order.", "Our list of phases has no other structure of this formula, so none was compared.", "Pr is calculated as trivalent, with its 4f electrons held in the core, so their moment and levels are left out. Its PAW file is pslibrary's, regenerated with an added f projector that was set by agreement with VASP.", "Holding 4f in the core leaves false steps in formation energy from one lanthanide to the next. The energy above the hull mostly cancels these steps. r²SCAN leaves the 4f electron of trivalent Ce at the Fermi level, which can make an insulator a metal. A partly filled 4f shell has several states in r²SCAN, and a calculation can end in one that is up to 0.1 eV per atom above the lowest. A frozen 4f shell overstates the lanthanides' contraction.", "r²SCAN can give a metal moments that are too large, or that the real one lacks, and can choose the wrong order.", "The moment on Ce is the spin alone, without the orbital moment, which opposes the spin and is usually larger."], "caution": "Some of these results are doubtful; see the notes after them.", "values": {"formation_energy_eV_per_atom": -1.56, "energy_above_hull_meV_per_atom": 13, "band_gap_eV": 0.0, "states_at_fermi_level_per_eV_per_atom": 0.55, "unenhanced_sommerfeld_coefficient_mJ_per_K2_per_mol_of_atoms": 1.31, "density_g_per_cm3": 7.3, "volume_Å3_per_atom": 17.53, "magnetic_order_without_the_4f_moments_of_Pr": "ferromagnetic", "kind_of_order_is_decided_in_this_method": false, "net_moment_without_the_4f_moments_of_Pr_μB_per_formula_unit": 0.56, "dimensions_of_bonding": 3, "is_polar": false, "nearest_neighbours_Å": {"Ce–N": 2.52, "Pr–N": 2.59, "La–N": 2.6}, "neighbours": {"La": "6 N (2 at 2.60 and 4 at 2.61 Å), 6 Pr (4 at 3.67 and 2 at 3.68 Å), 2 La at 3.67 Å and 4 Ce at 3.67 Å [LaN₆ octahedron]", "Ce": "6 N (2 at 2.52 and 4 at 2.55 Å), 6 Pr (4 at 3.67 and 2 at 3.68 Å), 2 Ce at 3.67 Å and 4 La at 3.67 Å [CeN₆ octahedron]", "Pr1": "6 N (4 at 2.65 and 2 at 2.67 Å), 4 La at 3.67 Å, 6 Pr at 3.67 Å and 2 Ce at 3.68 Å [PrN₆ octahedron]", "Pr2": "6 N at 2.59 Å, 4 Ce at 3.67 Å, 6 Pr at 3.67 Å and 2 La at 3.68 Å [PrN₆ octahedron]", "N1": "2 Ce at 2.55 Å, 3 Pr (1 at 2.59 and 2 at 2.65 Å) and 1 La at 2.60 Å", "N2": "1 Ce at 2.52 Å, 3 Pr (2 at 2.59 and 1 at 2.67 Å) and 2 La at 2.61 Å"}, "lowest_mixture_of_other_formulas": [{"formula": "CePrN2", "space_group": "R-3m", "share_of_atoms": 0.375, "formation_energy_eV_per_atom": -1.621, "structure_is_by_analogy": true}, {"formula": "CePr5N6", "space_group": "C2/m", "share_of_atoms": 0.375, "formation_energy_eV_per_atom": -1.555, "structure_is_from": "Alexandria"}, {"formula": "LaN", "space_group": "I4mm", "share_of_atoms": 0.25, "formation_energy_eV_per_atom": -1.531, "structure_is_from": "our own calculations"}], "energy_above_that_mixture_meV_per_atom": 13}, "structure": {"cell": {"a": 6.355, "b": 3.675, "c": 6.365, "beta": 109.35}, "sites": [["La", "1a", 0, 0, 0], ["Ce", "1f", 0, 0.5, 0.5], ["Pr", "1e", 0.5, 0.5, 0], ["Pr", "1g", 0.5, 0, 0.5], ["N", "2m", 0.2416, 0, 0.74], ["N", "2n", 0.2444, 0.5, 0.2583]], "relaxed_in": "r²SCAN", "before_relaxation": {"source": "a calculated one from the Alexandria database", "space_group": "P2/m", "cell": {"a": 6.341, "b": 3.672, "c": 6.357, "beta": 109.32}, "sites": [["La", "1a", 0, 0, 0], ["Ce", "1f", 0, 0.5, 0.5], ["Pr", "1e", 0.5, 0.5, 0], ["Pr", "1g", 0.5, 0, 0.5], ["N", "2m", 0.2377, 0, 0.7361], ["N", "2n", 0.2415, 0.5, 0.261]]}}, "notes_on_the_results": {"notes": ["Through its 6 N, La shares edges with 2 La, 4 Ce and 6 Pr, and corners with 6 Pr. Through its 6 N, Ce shares edges with 4 La, 2 Ce and 6 Pr, and corners with 6 Pr. Through its 6 N, Pr1 shares edges with 4 La, 2 Ce and 6 Pr, and corners with 6 Ce. Through its 6 N, Pr2 shares edges with 2 La, 4 Ce and 6 Pr, and corners with 6 La.", "The formation energy is relative to double hcp La, fcc Ce, double hcp Pr and N₂ molecules.", "The LaN in the mixture lies 12 meV per atom below a measured form, which is in space group Fm-3m (COD 1537959).", "The magnetic order is undecided, since the lowest states are too close to rank with confidence."]}, "run_times": {"relaxation_and_ground_state": ["The learned potential PET-OMat, first guess at the structure, which DFT may not use (8 atoms): 8 s on 4 vCPUs (AMD EPYC).", "Our DFT code, r²SCAN single point, 12 runs (8 atoms): from 15 s (240 k-points, light settings) to 46 s (240 k-points, spin-polarised, light settings) on 4 vCPUs (Intel Xeon), summing to 5.7 min.", "Our DFT code, r²SCAN single point, 14 runs: from 9 s (16 atoms, 5×5×5 k-mesh, spin-polarised, light settings) to 51 s (32 atoms, 63 k-points, spin-polarised, light settings) on 16 vCPUs (Intel Xeon), summing to 5.3 min.", "Our DFT code, r²SCAN relaxation, 3 runs (8 atoms, 250 k-points): from 8 s (5 steps) to 27 s (spin-polarised, 7 steps) on 16 vCPUs (Intel Xeon), summing to 44 s.", "Our DFT code, r²SCAN single point with band energies (8 atoms, 600 k-points, bands at 446 k-points, spin-polarised): 22 s on 16 vCPUs (Intel Xeon).", "Together these used 2.1 vCPU-hours."]}}